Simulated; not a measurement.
{"formula": "La2Co5Ni5", "space_group": "Pmmm", "property": "magnetic ground state among collinear orders", "method": {"name": "r²SCAN", "program": "dft", "known_error": "On metals of V to Ni other than oxides and halides in our tests, it told rightly whether a magnet has a net moment or is an antiferromagnet in 82 of 96, made strong magnets' net moments 14% too large on average, and gave moments to 13 of 22 that have no magnetic order. Its competing phases and elements may have used any of our builds. Put on one zero, their energies agreed within 0.13 meV per atom in nine of ten, but about one magnetic run in fifty ended in another state."}, "notes": ["The moments are spins alone, and a site's is that within a sphere whose radius is about 0.4 of its atom's shortest bond.", "A label such as La1 counts that element's sites, in the structure's order.", "Moments that are too large can reverse the polarisation's sign, as they do in iron.", "r²SCAN puts the magnetic metals Cr, Fe and Co too low in energy beside many of their compounds, so one that has been made can seem unstable, most of all where that element is among its competing phases.", "In our tests r²SCAN made most magnetic metals' net moments too large, a few by over half. A weak moment can be several times too large, and even a large one may not be real."], "caution": "Some of these results are doubtful; see the notes after them.", "structure": {"cell": {"a": 3.901, "b": 5.076, "c": 8.72}, "sites": [["La", "1a", 0, 0, 0], ["La", "1g", 0, 0.5, 0.5], ["Co", "1d", 0.5, 0, 0.5], ["Co", "2q", 0, 0, 0.3436], ["Co", "2r", 0, 0.5, 0.1682], ["Ni", "1f", 0.5, 0.5, 0], ["Ni", "4v", 0.5, 0.2474, 0.2465]], "relaxed_in": "r²SCAN", "starting_structure": "a calculated one from the Alexandria database"}, "values": {"magnetic_order": "ferromagnetic", "kind_of_order_is_decided_in_this_method": true, "net_moment_μB_per_formula_unit": 9.88, "magnetisation_T": 0.67, "site_moments_μB": {"La1": -0.11, "La2": -0.19, "Co1": 1.83, "Co2": 1.72, "Co3": 1.84, "Ni1": 0.54, "Ni2": 0.51}, "spin_polarisation_at_fermi_level_percent": -55, "list_of_orders": [{"order": "parallel spins", "energy_meV_per_magnetic_atom": 0}, {"order": "spins opposed in none of the Co1–Co2 pairs at 2.38 Å, all of the Co3–Co3 pairs at 2.93 Å, none of the Co2–Co3 pairs at 2.96 Å and none of the Co3–Co3 pairs at 5.79 Å", "energy_meV_per_magnetic_atom": 16.6}, {"order": "spins opposed in none of the Co1–Co2 pairs at 2.38 Å, none of the Co3–Co3 pairs at 2.93 Å, half of the Co2–Co3 pairs at 2.96 Å and all of the Co3–Co3 pairs at 5.79 Å", "energy_meV_per_magnetic_atom": 31}, {"order": "spins opposed in all of the Co1–Co2 pairs at 2.38 Å, none of the Co3–Co3 pairs at 2.93 Å, half of the Co2–Co3 pairs at 2.96 Å and all of the Co3–Co3 pairs at 5.79 Å", "energy_meV_per_magnetic_atom": 93}]}, "ground_state": {"method": "r²SCAN", "program": "dft", "energy_above_hull_meV_per_atom": 97}, "notes_on_the_results": {"notes": ["By their coarse meshes of k-points, the list's energies can be several meV off.", "The polarisation is averaged over about 0.1 eV, and is negative since it favours the minority spin.", "This is the lowest state found from 35 collinear starts. The list's distances and energies, per Co or Ni atom, are from rougher runs with fewer k-points, on the structure relaxed from parallel spins. With the two compared states relaxed and with the full k-points, the best other state lies 8.1 meV per Co or Ni atom higher. The list leaves out further states, from +22 up.", "The best other state, which lay at +16.6 meV per Co or Ni atom in the rougher runs, has relaxed into a structure that differs from the ground state's by a strain of up to 0.5% and shifts of up to 0.12 Å. A start with parallel spins that is relaxed from there reaches no clearly lower form."]}}